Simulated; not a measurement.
{"reaction": "TaEt → Ta + Et", "what": "Loss of Et from ethyltantalum as a radical, in the gas", "ligands": {"Et": "ethyl"}, "about": "Each species is calculated as one uncharged molecule in vacuum, in its lowest form found, whatever its form in a real solid, liquid or vapour. Molecules are chosen to fill series, and some have never been made.", "series": ["Loss of Et from MEt as a radical, in the gas", "Loss of X from TaX as a radical, in the gas", "Loss of Et from TaEtₙ as a radical, in the gas"], "method": {"program": "The DFT code, in Gaussian basis sets, with all electrons and scalar relativity (X2C).", "structures": "Shapes, conformers and spins were searched with the learned potential OrbMol-v2. The lowest few of each spin were then relaxed in PBE0-D3(BJ), which also gave the harmonic vibrations. That used x2c-TZVPPall on C and H, and the energies' basis on other atoms.", "energies": "Single points on those structures, each with a search for lower electronic states, in x2c-TZVPPall (quadruple zeta from K on) with added diffuse functions, and with no counterpoise correction. Open shells are unrestricted, and so is a singlet where that lowers it. Each species has the spin that is lowest in ωB97M-V, which is the main method. ωB97M(2) is a double hybrid. Its second-order term can fail badly for a partly filled d shell, above all in the first row.", "CCSD(T)": "On restricted Hartree–Fock orbitals, in x2c-TZVPPall, plus MP2's change on going to x2c-QZVPPall with added diffuse functions. Hf to Hg instead have cc-pwCVTZ-PP and cc-pwCVQZ-PP, with core potentials. The valence is correlated, with any shells just under it, and the rest is frozen. It isn't extrapolated to a complete basis.", "thermal_terms": "An ideal gas at 1 bar, of rigid rotors with PBE0-D3(BJ)'s unscaled harmonic vibrations. The entropy of modes under about 100 cm⁻¹ is damped by Grimme's formula. Only one conformer counts, so entropies and free energies of floppy molecules are rough. All the methods share these terms, and the spin–orbit shift.", "charges_and_bond_orders": "Intrinsic charges and spin populations come from the DFT code's own form of intrinsic atomic orbitals, and bond orders are Wiberg–Mayer indices in similar orbitals.", "spin_orbit_coupling": "Only degenerate radicals' first-order lowering is counted, from their PBE0 orbitals, or for a free atom from the DFT code's built-in PBE atom."}, "check_against_measurements": "On 30 measured transition metals' bond enthalpies (nearly all to F, Cl or methyl, and none of them to Zr or Hf), ωB97M-V is off by a mean of 18 kJ/mol (4.8%), and passes the marks that were set beforehand. Its changes between like molecules are 23% off, and 47 of the 49 clear ones have the right sign. The other methods' mean errors are PBE0-D3(BJ) 3.7%, r²SCAN-D4 6.2%, ωB97M(2) 5.3%, CCSD(T) 3.8% on 25. CCSD(T)'s leaves out 1 case with a free Cu atom or opposed spins, withheld by a rule made after this check showed that such values can be far off.", "check_of_the_search": "Of 139 random reactions that were searched again, with 2.5 times the effort and other random starts, 0 of 263 species and 2 of 32 saddles came out over 4 kJ/mol lower. The largest fall in a barrier was 41 kJ/mol (13%). The reaction enthalpies moved by a mean of 0.1 kJ/mol (0.04%). That leaves out 1 whose repeat hadn't ended.", "doubts": ["Ta has a degenerate ground state, whose spin–orbit lowering (about 47 kJ/mol to first order) is treated only roughly, and may be missed in part or wholly. Every method shares that error."], "products_less_reactants": {"enthalpy_at_298_K_kJ_per_mol": {"ωB97M-V": 185.3, "PBE0-D3(BJ)": 195.6, "r²SCAN-D4": 201.7, "ωB97M(2)": 199.2, "CCSD(T)": 190.6}, "agreement": "The 5 values agree on its sign. They span 16 kJ/mol, or 9% of ωB97M-V's.", "its_parts_kJ_per_mol": {"ωB97M-V electronic energy": 234.2, "spin–orbit shift": -46.8, "PBE0-D3(BJ) zero-point energy": -5.4, "heating to 298 K": 3.4}, "PBE0-D3(BJ)_entropy_at_298_K_J_per_mol_K": 112, "ωB97M-V_Gibbs_energy_at_1_bar_kJ_per_mol": {"298 K": 152, "500 K": 129, "700 K": 106}, "D3(BJ)_dispersion's_part_of_PBE0's_value_kJ_per_mol": 7.1}, "the_broken_bond_in_PBE0-D3(BJ)": {"ligand": "Et", "distances_Å": {"Ta–C": 2.042}, "bond_order": 1.11, "relaxed_force_constant_N_per_m": 195, "ligand's_intrinsic_charge_e": -0.21, "ligand's_Bader_charge_e": -0.43, "electronic_energy_to_part_the_unrelaxed_fragments_kJ_per_mol": 273, "their_relaxation_afterwards_kJ_per_mol": {"the rest": 0, "the ligand": -31}}, "ceilings_on_the_rate": {"method": "A rough ceiling, as no path was searched: the equilibrium constant, times the rate at which the two products would rejoin if every collision of hard spheres 5 Å across did so, and at most kT/h. A barrier to rejoining, a change of spin or the need to line up makes the real rate lower, perhaps by powers of ten. It's the forward rate alone, in the high-pressure limit, so a small molecule at a reactor's pressure can be far slower, and a surface far faster. The rates aren't checked against measurements, and an error of 10 kJ/mol changes one 8-fold at 300 °C. The methods share their entropies, whose error can be tenfold too, and isn't in the spread.", "200 °C": {"log10_of_the_rate_per_s": {"ωB97M-V": -4.7, "PBE0-D3(BJ)": -5.8, "r²SCAN-D4": -6.5, "ωB97M(2)": -6.2, "CCSD(T)": -5.3}, "spread_across_methods_in_powers_of_ten": 1.8, "in_ωB97M-V": {"set_by": "the products' parting", "ΔH_kJ_per_mol": 186, "log10_of_the_prefactor_of_exp(−ΔH/RT)_per_s": 15.8}}, "300 °C": {"log10_of_the_rate_per_s": {"ωB97M-V": -1.1, "PBE0-D3(BJ)": -2.1, "r²SCAN-D4": -2.6, "ωB97M(2)": -2.4, "CCSD(T)": -1.6}, "spread_across_methods_in_powers_of_ten": 1.5, "in_ωB97M-V": {"set_by": "the products' parting", "ΔH_kJ_per_mol": 186, "log10_of_the_prefactor_of_exp(−ΔH/RT)_per_s": 15.8}}, "400 °C": {"log10_of_the_rate_per_s": {"ωB97M-V": 1.4, "PBE0-D3(BJ)": 0.6, "r²SCAN-D4": 0.1, "ωB97M(2)": 0.3, "CCSD(T)": 1.0}, "spread_across_methods_in_powers_of_ten": 1.3, "in_ωB97M-V": {"set_by": "the products' parting", "ΔH_kJ_per_mol": 186, "log10_of_the_prefactor_of_exp(−ΔH/RT)_per_s": 15.8}}}, "species": [{"species": "TaEt", "name": "ethyltantalum", "formula": "C2H5Ta", "spin": "triplet", "⟨S²⟩_in_ωB97M-V": 2.024, "spins_tried": ["singlet", "triplet", "quintet"], "electronic_energies_of_other_low_spins_over_this_one_kJ_per_mol": {"quintet": {"ωB97M-V": 44.3, "PBE0-D3(BJ)": 4.9, "r²SCAN-D4": 7.3, "ωB97M(2)": 31.6}, "broken-symmetry singlet (a mixture of spins, with ⟨S²⟩ = 1.05 in ωB97M-V)": {"ωB97M-V": 30.7, "PBE0-D3(BJ)": 21.5, "r²SCAN-D4": 11.2, "ωB97M(2)": 29.8}}, "starts_relaxed": {"by the learned potential": 42, "by DFT, until clearly higher": 15}, "in_PBE0-D3(BJ)": {"bonds_to_the_centre": [{"ligand": "Et", "count": 1, "distances_Å": {"Ta–C": 2.042}, "bond_order": 1.11, "relaxed_force_constant_N_per_m": 195, "ligand's_intrinsic_charge_e": -0.21}], "centre's_charge_e": {"intrinsic": 0.21, "Bader": 0.43}, "centre's_intrinsic_spin_population": 2.03, "dipole_moment_D": 0.48, "highest_filled_level_eV": -4.72, "orbital_gap_eV": 2.7, "zero_point_energy_kJ_per_mol": 161.3, "entropy_at_298_K_J_per_mol_K": 328, "strongest_harmonic_infrared_bands_[cm⁻¹,km/mol]": [[482, 19], [1488, 17], [2713, 13], [3039, 32], [3104, 16]], "atoms_Å": "Ta 0.000 0.000 0.000; C -2.593 1.825 -0.253; C -1.969 0.444 -0.313; H -2.171 2.425 0.555; H -2.420 2.362 -1.186; H -3.675 1.775 -0.097; H -2.369 -0.186 -1.120; H -2.137 -0.137 0.644"}}, {"species": "Ta", "name": "tantalum atom", "formula": "Ta", "spin": "quartet", "⟨S²⟩_in_ωB97M-V": 3.756, "spins_tried": ["doublet", "quartet", "sextet"], "electronic_energies_of_other_low_spins_over_this_one_kJ_per_mol": {"broken-symmetry doublet (a mixture of spins, with ⟨S²⟩ = 1.81 in ωB97M-V)": {"ωB97M-V": 62.1, "PBE0-D3(BJ)": 49.4, "r²SCAN-D4": 23.3, "ωB97M(2)": 63.2}}, "in_PBE0-D3(BJ)": {"centre's_intrinsic_spin_population": 3.0, "dipole_moment_D": 0.0, "highest_filled_level_eV": -5.21, "orbital_gap_eV": 2.86, "zero_point_energy_kJ_per_mol": 0.0, "entropy_at_298_K_J_per_mol_K": 185, "atoms_Å": "Ta 0.000 0.000 0.000"}}, {"species": "Et", "name": "ethyl radical", "formula": "C2H5", "smiles": "[CH2]C", "spin": "doublet", "⟨S²⟩_in_ωB97M-V": 0.753}], "run_times": ["search over shapes, conformers and spins, with the learned potential OrbMol-v2, 2 runs (7 to 8 atoms): 14 to 19 s each on 4 vCPUs (Intel Xeon).", "PBE0-D3(BJ) relaxations and vibrations, in the DFT code, 3 runs (1 to 8 atoms): 20 to 3,235 s each on 4 vCPUs (AMD EPYC).", "single points in four functionals, with PBE0's charges and bond orders, in the DFT code, 6 runs (1 to 8 atoms): 19 to 465 s each on 4 vCPUs (AMD EPYC).", "PBE0 single points without and with spin–orbit coupling, in the DFT code, 3 runs (1 to 8 atoms): 6 to 123 s each on 4 vCPUs (AMD EPYC).", "CCSD(T) in a triple-zeta basis, and MP2 in a quadruple-zeta one, in the DFT code (8 atoms): 389 s on 8 vCPUs (AMD EPYC).", "CCSD(T) in a triple-zeta basis, and MP2 in a quadruple-zeta one, in the DFT code, 2 runs (1 to 7 atoms): 9 to 42 s each on 4 vCPUs (AMD EPYC).", "PBE0-D3(BJ) single points of the two unrelaxed fragments, in the DFT code (1 atoms): 21 s on 4 vCPUs (AMD EPYC)."]}